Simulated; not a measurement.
{"formula": "RbK2UBr6", "space_group": "R3", "property": "Bader charges", "method": {"name": "r²SCAN+U (U = 1 eV on uranium), with Bader's analysis of the density", "program": "our DFT code", "known_error": "In our tests on over 100 crystals, our DFT code's and VASP's mean charges of an element differed by 0.01 e in the median, and by about 0.3 e at most, in perchlorates, where our DFT code's match a calculation with all the electrons."}, "notes": ["A Bader charge is not an oxidation state: in a salt it's usually smaller, and in an alloy it also counts how the atoms share the space.", "Our own script averages the atoms' charges, and gives any maximum of the density on a bond between two like atoms of a non-metal or metalloid to those atoms.", "The values leave out spin–orbit coupling.", "The remaining notes are on the crystal's structure and ground state.", "The ground state's moments on uranium are the spins alone, without the orbital moments that spin–orbit coupling brings. The real moments on uranium, and their order, may be quite different, or they may vanish.", "In our tests on UO₂, CeO₂ and CeF₃, the gap in r²SCAN+U was about 1 to 3 eV too narrow (against the measured gaps in Chen and Kaltsoyannis, J. Phys. Chem. C 126, 11426, 2022; Lukens et al., Chemical Science, 2023; and Itoh et al., Journal of Luminescence, 2009).", "With spin–orbit coupling a gap in r²SCAN+U is usually too narrow, so it needn't be nearer the real one than the gap without.", "r²SCAN+U can choose the wrong magnetic order, or give one to a crystal that really has none."], "caution": "The crystal's structure or ground state is in some doubt; see the notes after the results.", "structure": {"cell": {"a": 8.198, "c": 21.389}, "sites": [["Rb", "3a", 0, 0, 0], ["K", "3a", 0, 0, 0.2036], ["K", "3a", 0, 0, 0.7158], ["U", "3a", 0, 0, 0.5115], ["Br", "9b", 0.0475, 0.3444, 0.1065], ["Br", "9b", 0.059, 0.6723, 0.2651]], "relaxed_in": "r²SCAN+U (U = 1 eV on uranium)", "starting_structure": "a calculated one from the Alexandria database"}, "values": {"mean_charges_e": {"Rb": 0.86, "K": 0.86, "U": 2.04, "Br": -0.77}, "mean_basin_volumes_Å3": {"Rb": 29.6, "K": 22.8, "U": 23.2, "Br": 46.2}}, "ground_state": {"method": "r²SCAN+U", "program": "our DFT code", "energy_above_hull_meV_per_atom": 35, "magnetic_order": "ferromagnetic", "kind_of_order_is_decided_in_this_method": false}, "notes_on_the_results": {"notes": ["The basins leave out 9% of the cell, where the density is under 0.001 electrons per bohr³.", "The remaining notes are on the crystal's structure and ground state.", "The magnetic order is undecided, since the lowest states are too close to rank with confidence. The spins lie 8.2 Å or more apart and hardly couple, so they would be paramagnetic at all but the lowest temperatures."]}, "run_times": {"this_property": ["Our DFT code, r²SCAN+U single point with Bader charges (10 atoms, 98 k-points, spin-polarised): 29 s on 16 vCPUs (Intel Xeon)."]}}